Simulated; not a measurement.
{"formula": "C5H6FN3O3", "space_group": "P2_1/m", "property": "relaxed structure and formation energy", "method": {"name": "r²SCAN+rVV10", "program": "dft", "known_error": "On molecular and organic crystals with hydrogen in our tests, none with a Hubbard U, it put 14 formation energies 0.1 eV per atom below their measured enthalpies, and made volumes 5% too small, on average. Its competing phases and elements may have used any of our builds. Put on one zero, their energies agreed within 0.13 meV per atom in nine of ten, but about one magnetic run in fifty ended in another state."}, "notes": ["The hull is built from a list of measured and predicted phases of these elements, in the same method. Most of those were relaxed by a learned potential and then loosely by DFT, which in a few left the potential's cell as it was.", "The formation energy leaves out zero-point energy, which matters with so much hydrogen, and in our tests those of compounds rich in N–H bonds lay 0.06 to 0.19 eV per atom below their measured enthalpies.", "The cohesive energy is relative to free atoms, and not to free molecules.", "An organic compound can lie far above the hull and still keep, since its bonds change only over high barriers.", "The groups are judged by their atoms' distances, and leave out bonds to metals.", "A label such as C1 counts that element's sites, in the structure's order.", "The formation energy is relative to graphite, H₂ molecules, O₂ molecules, N₂ molecules and F₂ molecules.", "Our list of phases has no other structure of this formula, so none was compared.", "In a crystal of molecules, the gap in r²SCAN+rVV10 was typically 35 to 45% narrower than by G₀W₀ in our tests."], "structure": {"cell": {"a": 6.788, "b": 5.876, "c": 8.326, "beta": 91.46}, "sites": [["C", "2e", 0.001, 0.25, 0.0145], ["C", "2e", 0.0101, 0.25, 0.3473], ["C", "2e", 0.1792, 0.25, 0.2657], ["C", "2e", 0.4815, 0.25, 0.7646], ["C", "2e", 0.821, 0.25, 0.2662], ["H", "2e", 0.3006, 0.25, 0.0352], ["H", "2e", 0.3242, 0.25, 0.3228], ["H", "2e", 0.3381, 0.25, 0.7008], ["H", "2e", 0.6319, 0.25, 0.5531], ["H", "2e", 0.7009, 0.25, 0.034], ["H", "2e", 0.7748, 0.25, 0.7324], ["O", "2e", 0.49, 0.25, 0.9146], ["O", "2e", 0.6594, 0.25, 0.332], ["O", "2e", 0.999, 0.25, 0.8662], ["N", "2e", 0.1732, 0.25, 0.1025], ["N", "2e", 0.6393, 0.25, 0.6757], ["N", "2e", 0.8319, 0.25, 0.1012], ["F", "2e", 0.0133, 0.25, 0.5087]], "relaxed_in": "r²SCAN+rVV10", "before_relaxation": {"source": "a measured one from the Crystallography Open Database", "space_group": "P2_1/m", "cell": {"a": 6.827, "b": 6.111, "c": 8.424, "beta": 90.31}, "sites": [["C", "2e", 0.0035, 0.25, 0.013], ["C", "2e", 0.0138, 0.25, 0.3421], ["C", "2e", 0.1806, 0.25, 0.2613], ["C", "2e", 0.485, 0.25, 0.7654], ["C", "2e", 0.8251, 0.25, 0.2636], ["H", "2e", 0.295, 0.25, 0.034], ["H", "2e", 0.301, 0.25, 0.313], ["H", "2e", 0.361, 0.25, 0.706], ["H", "2e", 0.626, 0.25, 0.583], ["H", "2e", 0.732, 0.25, 0.05], ["H", "2e", 0.76, 0.25, 0.715], ["O", "2e", 0.4948, 0.25, 0.9125], ["O", "2e", 0.6658, 0.25, 0.3306], ["O", "2e", 0.9985, 0.25, 0.8673], ["N", "2e", 0.1732, 0.25, 0.0987], ["N", "2e", 0.6408, 0.25, 0.6755], ["N", "2e", 0.8351, 0.25, 0.1013], ["F", "2e", 0.017, 0.25, 0.5024]]}}, "values": {"formation_energy_eV_per_atom": -0.591, "energy_above_hull_meV_per_atom": 162, "cohesive_energy_eV_per_atom": 4.83, "band_gap_eV": 3.52, "gap_is_direct": false, "least_direct_gap_eV": 3.66, "density_g_per_cm3": 1.75, "volume_Å3_per_atom": 9.22, "magnetic_order": "none", "covalent_groups_of_non_metals_per_formula_unit": {"C4H3FN2O2": 1, "CH3NO": 1}, "dimensions_of_bonding": 0, "is_polar": false, "nearest_neighbours_Å": {"H–N": 1.02, "C–H": 1.08, "C–O": 1.23, "C–F": 1.34}, "neighbours": {"C1": "1 O at 1.23 Å and 2 N at 1.36 and 1.37 Å", "C2": "1 F at 1.34 Å and 2 C at 1.35 and 1.44 Å", "C3": "1 H at 1.08 Å, 1 C at 1.35 Å and 1 N at 1.36 Å (C–C–N 120°)", "C4": "1 H at 1.10 Å, 1 O at 1.25 Å and 1 N at 1.32 Å (O–C–N 123°)", "C5": "1 O at 1.24 Å, 1 N at 1.38 Å and 1 C at 1.44 Å", "H1 and H5": "1 N at 1.04 Å, facing 1 O at 1.65 to 1.72 Å (N–H···O 175 to 177°)", "H2 and H3": "1 C at 1.08 to 1.10 Å", "H4 and H6": "1 N at 1.02 Å, facing 1 O at 1.85 to 1.86 Å (N–H···O 171°)", "O1, O2 and O3": "1 C at 1.23 to 1.25 Å", "N1 and N3": "1 H at 1.04 Å and 2 C at 1.36 to 1.38 Å (C–N–C 123 to 126°)", "N2": "2 H at 1.02 Å (119° apart) and 1 C at 1.32 Å", "F": "1 C at 1.34 Å"}, "lowest_mixture_of_other_formulas": [{"formula": "C3H3O3N3", "space_group": "C2/c", "share_of_atoms": 0.5, "formation_energy_eV_per_atom": -0.711, "structure_is_from": "the Materials Project"}, {"formula": "NH4HF2", "space_group": "Pmna", "share_of_atoms": 0.222, "formation_energy_eV_per_atom": -1.183, "structure_is_from": "the Materials Project"}, {"formula": "NH4HCO3", "space_group": "Pccn", "share_of_atoms": 0.139, "formation_energy_eV_per_atom": -0.965, "structure_is_from": "the Materials Project"}, {"formula": "C", "share_of_atoms": 0.139}], "energy_above_that_mixture_meV_per_atom": 162}, "measured": ["Measured at 150 K: a = 6.827 Å, b = 6.111 Å, c = 8.424 Å and β = 90.31° (Barnett et al., New Journal of Chemistry, 2008; COD 7052012). The relaxed volume is 5.5% smaller. In the measured cell, the relaxed fractional coordinates put every atom but H within 0.06 Å of its measured place, and every H within 0.26 Å. A measured place of H is often rough, above all where it was found with X-rays, which hardly see H and put it too near the atom that it is bonded to.", "Measured: volume 9.76 Å³/atom (150 K, diffraction)."], "notes_on_the_results": {"notes": ["DFT reaches this structure both by itself and after a learned potential has taken the relaxation's first steps. No distortion of lower symmetry was looked for, except any that an order of spins or orbitals brings, so the crystal may be unstable against one.", "Its volume ends 6% smaller than in the measured structure from which it began. The calculation leaves out thermal and zero-point expansion.", "The strongest bonds, judged by their lengths, form separate C₄H₃O₂N₂F and CH₃ON groups, and the shortest contact between those is H–O at 1.65 Å. Between atoms other than H it is O–N at 2.69 Å.", "The relaxed crystal is itself among the listed phases, and the Materials Project or the COD lists a sample in its space group.", "No moments survive from a start with parallel spins.", "The band gap is indirect, from the zone-boundary point k = (0.5, 0, −0.5) to a point near k = (0, 0.33, 0). The least direct gap lies at the zone-boundary point k = (0, 0, 0.5). Here k is in the reciprocal axes of the conventional cell."]}, "run_times": {"relaxation_and_ground_state": ["The learned potential PET-MAD, first guess at the structure, which DFT may not use (36 atoms): 23 s on 4 vCPUs (AMD EPYC).", "r²SCAN+rVV10 single point, 2 runs (36 atoms, 36 k-points, spin-polarised): 8 to 11 s each on 16 vCPUs (AMD EPYC).", "r²SCAN+rVV10 relaxation, 5 runs (36 atoms): from 8 s (36 k-points, 2 steps) to 16 s (36 k-points, 12 steps) on 16 vCPUs (AMD EPYC), summing to 58 s.", "r²SCAN+rVV10 single point with band energies, 3 runs (36 atoms, 36 k-points): from 6 s (bands at 8 k-points) to 12 s (bands at 77 k-points) on 16 vCPUs (AMD EPYC), summing to 27 s.", "Together these used 29 vCPU-minutes."]}}